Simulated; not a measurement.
{"formula": "Zn2SnSiAs4", "space_group": "I-4", "property": "self-trapping of a carrier as a small polaron", "of": {"carrier": "hole"}, "method": {"name": "r²SCAN supercell at one k-point, searched from several distortions in PBEsol, with the carrier's self-interaction avoided by taking its energy from an orbital of the distorted, neutral cell and its forces from a run with a twentieth of it", "program": "VASP 6.6.1, with our DFT code for the permittivities", "known_error": "In 34 cases in oxides and halides, of which only three were free holes, it agreed with measurement on whether a carrier traps itself."}, "notes": ["Only a few of the crystal's bonds and sites were distorted, so a trap elsewhere isn't ruled out.", "The values leave out spin–orbit coupling."], "caution": "Some of these results are doubtful; see the notes after them.", "structure": {"cell": {"a": 5.733, "c": 11.356}, "sites": [["Zn", "2a", 0, 0, 0], ["Zn", "2c", 0, 0.5, 0.25], ["Sn", "2b", 0, 0, 0.5], ["Si", "2d", 0, 0.5, 0.75], ["As", "8g", 0.2297, 0.2454, 0.8672]], "relaxed_in": "r²SCAN", "starting_structure": "a calculated one from the Open Quantum Materials Database"}, "values": {"trapping_energy_eV": 0.0}, "ground_state": {"method": "r²SCAN", "program": "our DFT code", "energy_above_hull_meV_per_atom": 7, "magnetic_order": "none"}, "notes_on_the_results": {"notes": ["The supercell has 48 atoms, and its images lie 10.7 Å apart. In that cell, at one mean-value k-point, away from Γ, VASP relaxed one starting distortion with PBEsol, in which it never bound the hole, and then that one with r²SCAN. In r²SCAN, at that k-point, the undistorted cell's highest filled orbital is 74% on As, 16% on Zn and 8% on Sn, counting only what lies within spheres about the atoms.", "No self-trapped hole was found. From the likeliest starting structure it spread too far to count as localised in both functionals, even when the forces that it exerts on the atoms were artificially increased. So the trapping energy is given as 0. A large polaron, wider than the cell, isn't ruled out.", "A starting distortion around a single atom was calculated for As, and for no other element. The valence-band top is mixed with Zn's 3d levels, which r²SCAN puts too high. That favours a free hole, so a hole that would trap itself may have been missed.", "The remaining notes are on the crystal's structure and ground state.", "At its size, the gap in r²SCAN is typically 20 to 40% too narrow, by our tests, and can be under half the real one."]}, "run_times": {"this_property": ["Our DFT code, r²SCAN single point (8 atoms, 4×4×4 k-mesh): 9 s on 4 vCPUs (AMD EPYC).", "Our DFT code, r²SCAN DFPT Γ-point phonons, permittivity and Born charges with their ground state (8 atoms, 128 k-points, further k-points of its own for the field's response): 63 s on 16 vCPUs (AMD EPYC)."]}}